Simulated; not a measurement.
{"formula": "Sc2In3PuTe6", "space_group": "C2/m", "property": "effective masses", "method": {"name": "r²SCAN+rVV10 without spin–orbit coupling or phonons, as the bare bands' conductivity masses, averaged over each edge's carriers at 300 K", "program": "The DFT code and BoltzTraP2 26.3.1", "known_error": "We have no test on magnets or on bands as narrow as its electrons', whose masses depend strongly on the functional, and whose real carriers often hop as small polarons."}, "notes": ["A carrier's mass is the harmonic mean over directions.", "The distance to the next band is the least at one k-point, among the states within 0.1 eV of the edge.", "The moments are held in their order, which a real crystal may have lost at 300 K. Another order, even of nearly the same energy, can halve or double a heavy mass.", "In reality an actinide's 5f bands are much changed by spin–orbit coupling and by correlation, which are left out, so the figures for any edge that is made of them are only a rough guide.", "The remaining notes are on the crystal's structure and ground state.", "A partly filled 5f shell has several states in r²SCAN, and a calculation can end in one that is up to 0.1 eV per atom above the lowest, with another gap and another ranking of the magnetic orders.", "r²SCAN+rVV10 can choose the wrong magnetic order, or give one to a crystal that really has none."], "caution": "Some of these results are doubtful; see the notes after them.", "values": {"electron_mass_mₑ": 6.7, "electron_masses_by_direction_mₑ": {"at 2° from the normal to the bc plane": 3.6, "along b": 12, "at 2° from c": 12}, "electron_density_of_states_mass_mₑ": 5.7, "effective_density_of_conduction_states_at_300_K_per_cm3": 3.4e+20, "distance_to_the_next_conduction_band_of_its_spin_eV": 0.0, "hole_mass_mₑ": 1.1, "hole_masses_by_direction_mₑ": {"at 4° from the normal to the ab plane": 0.71, "at 4° from a": 1.4, "along b": 1.5}, "hole_density_of_states_mass_mₑ": 2.0, "effective_density_of_valence_states_at_300_K_per_cm3": 7.2e+19, "distance_to_the_next_valence_band_of_its_spin_eV": 0.48}, "structure": {"cell": {"a": 7.481, "b": 12.866, "c": 8.244, "beta": 107.39}, "sites": [["Sc", "4g", 0, 0.1677, 0], ["In", "2c", 0, 0, 0.5], ["In", "4h", 0, 0.3385, 0.5], ["Pu", "2b", 0, 0.5, 0], ["Te", "4i", 0.2188, 0, 0.2121], ["Te", "8j", 0.2485, 0.325, 0.2185]], "relaxed_in": "r²SCAN+rVV10", "starting_structure": "a calculated one from the Alexandria database"}, "ground_state": {"method": "r²SCAN+rVV10", "program": "dft", "energy_above_hull_meV_per_atom": 40, "magnetic_order": "antiferromagnetic"}, "notes_on_the_results": {"notes": ["The gap of these bands, 0.17 eV, is well under HSE06's, 0.32, so their edges may be other states than the real ones, or have other shapes.", "The magnetic cell is twice as large as the crystal's primitive cell. That folds the bands, so the next band can be the same one, brought from another wavevector.", "The remaining notes are on the crystal's structure and ground state.", "The ground state's moments on plutonium are the spins alone, without the orbital moments that spin–orbit coupling brings. The real moments on plutonium, and their order, may be quite different, or they may vanish.", "The ground state's band edges weren't searched for again with spin–orbit coupling, so its gap with that may be too wide.", "In r²SCAN+rVV10, a gap as narrow as this crystal's is often half the real one, or less."]}, "run_times": {"this_property": ["r²SCAN+rVV10 single point with band energies, 7 runs (24 atoms, 147 k-points, spin-polarised): from 6.0 min (bands at 24 k-points) to 18 min (bands at 264 k-points) on 16 vCPUs (Intel Xeon), summing to 96 min.", "BoltzTraP2, band interpolation and Boltzmann transport (24 atoms, 12 bands, 689 irreducible k-points): 12 s on 4 vCPUs (Intel Xeon).", "Together these used 26 vCPU-hours."]}}